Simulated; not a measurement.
{"formula": "Y2Fe14B", "space_group": "P4_2/mnm", "property": "a calculation that gave no result", "of": "the elastic constants, and the bulk, shear and Young's moduli, in a hybrid", "method": {"name": "small strains in a hybrid, starting from the crystal as relaxed in r²SCAN0", "program": "The DFT code and perhaps", "in_general": "The crystal is strained slightly along each independent direction, in the hybrid that relaxed it and its own magnetic order. Each cell's atoms are relaxed on a coarse k-mesh, and r²SCAN's change of stress on a fine one corrects for that, except in a magnetic or correlated insulator, or where a strain nearly closes r²SCAN's gap. The moduli are Hill's means at 0 K. The DFT code relaxes the crystal and each strained cell's atoms, and gives the stresses. Our own scripts combine them and fit the constants."}, "notes": ["Its times may leave out other runs that it had begun."], "structure": {"cell": {"a": 8.866, "c": 12.24}, "sites": [["Y", "4f", 0.1462, 0.1462, 0], ["Y", "4g", 0.2631, 0.7369, 0], ["Fe", "4c", 0, 0.5, 0], ["Fe", "4e", 0, 0, 0.3845], ["Fe", "8j", 0.1833, 0.1833, 0.2548], ["Fe", "8j", 0.4012, 0.4012, 0.2992], ["Fe", "16k", 0.0347, 0.6383, 0.1766], ["Fe", "16k", 0.0648, 0.7279, 0.3713], ["B", "4f", 0.374, 0.374, 0]], "relaxed_in": "r²SCAN0", "starting_structure": "a measured one from the Crystallography Open Database"}, "notes_on_the_results": {"notes": ["It was stopped before it finished."]}, "run_times": {"this_calculation": ["r²SCAN relaxation in a fixed cell for the elastic constants, 3 runs (68 atoms, 100 k-points, spin-polarised): from 54 min (6 steps) to 7.6 h (7 steps) on 16 vCPUs (Intel Xeon), summing to 10 h.", "r²SCAN relaxation in a fixed cell for the elastic constants, 2 runs (68 atoms, 100 k-points, spin-polarised): 74 min (6 steps) and 87 min (8 steps) on 32 vCPUs (AMD EPYC).", "r²SCAN0 relaxation in a fixed cell for the elastic constants, 2 runs (68 atoms, 4 k-points, spin-polarised): 3.7 h (7 steps) and 13 h (8 steps) on 32 vCPUs (Intel Xeon).", "r²SCAN0 relaxation in a fixed cell for the elastic constants, unfinished (68 atoms, 4 k-points, spin-polarised): 20 h on 32 vCPUs (AMD EPYC).", "Together these used 1419 vCPU-hours."]}}